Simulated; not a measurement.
{"formula": "MnGa5", "space_group": "I4/mcm", "property": "magnetic moments under pressure", "method": {"name": "r²SCAN, from cells of slightly less and more volume with the shape and atoms relaxed, at 0 K", "program": "dft", "known_error": "In our tests of r²SCAN on three strongly magnetic metals, the net moment's fall with pressure was within 12% of the measured one in two of them, but three times too small in YFe₂, and in 29 crystals whose d ln m/d ln V was 1 or more, another meta-GGA found no magnetic order in half, and typically differed by a factor of two in the rest."}, "notes": ["The remaining notes are on the crystal's structure and ground state.", "r²SCAN can give a metal moments that are too large, or that the real one lacks, and can choose the wrong order."], "values": {"log_moment_slope_with_log_volume": 1.25, "hydrostatic_bulk_modulus_GPa": 66.0}, "structure": {"cell": {"a": 6.44, "c": 9.763}, "sites": [["Mn", "4a", 0, 0, 0.25], ["Ga", "4c", 0, 0, 0], ["Ga", "16l", 0.1541, 0.6541, 0.143]], "relaxed_in": "r²SCAN", "starting_structure": "a guess, made by putting other elements into another crystal's structure, and relaxing or resizing it with learned potentials"}, "ground_state": {"method": "r²SCAN", "program": "dft", "energy_above_hull_meV_per_atom": 89, "magnetic_order": "antiferromagnetic"}, "notes_on_the_results": {"notes": ["With 2% less and more volume (steps of 0.02 in ln V), and the shape and atoms relaxed, in the same magnetic order, the pressure changes by +1.38 and −1.26 GPa, which is a bulk modulus of 66.0 GPa. Each 1% of volume changes a by 0.39% and c by 0.22%.", "The integral of the spin density's size, which is 0.62 μB per atom, changes by −2.56% when squeezed and by +2.44% when stretched, so d ln m/d ln V is 1.25."]}, "run_times": {"this_property": ["r²SCAN relaxation in a fixed cell, 5 runs (24 atoms, 216 k-points, spin-polarised): from 22 s (1 step) to 40 s (3 steps) on 16 vCPUs (AMD EPYC), summing to 2.5 min."]}}